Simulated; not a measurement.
{"film": "amorphous In–Ga–Zn oxide (In:Ga:Zn = 1:1:4)", "defect": "one added H", "series": "Added H atoms in amorphous In–Ga–Zn oxide (In:Ga:Zn = 1:1:4), from site to site", "method": "Plane-wave PAW DFT in our DFT code, at the one k-point (¼, ¼, ¼) and at the film's own fixed lattice. r²SCAN found the structures, with the middle of a smooth cutoff at 330 eV in the searches and then at 540 eV. HSE06, DD-PBE0 and HISS are single points at those structures, at 510 eV. DD-PBE0 has 1/ε∞ = 0.272 of exact exchange, by the film's calculated ε∞, and HISS is a double range-separated hybrid. An even number of electrons was relaxed without spin, and then tested for a lower magnetic state in r²SCAN, but in the hybrids only at saddles with a narrow gap. \"HSE06, relaxed\" is no single point, but has each structure converged again in HSE06. At each charge DFT relaxed starting structures about the site, and for a full shell that stayed there a learned potential proposed more. The lowest form at the site was taken, which needn't be the lowest in the cell. Where hops were searched, it then settled, step by step, into any lower minimum that it reaches with its electrons kept, either over less than 0.2 eV or, if that minimum is no hop away, by a way no higher than its lowest hop. Values are for the settled form unless they say otherwise. H was searched throughout one sphere, of radius 3.5 Å about an O, so its forms lie at different places. At +1 it's a hydroxyl. At −1 it was searched as H⁻ on metal, and separately as a hydroxyl beside two electrons that metals trap within 4.2 Å of the H, and a level takes the lower of those in each method unless it says otherwise. That second search mostly began by drawing two metals together as the O between them made way. It had no learned potential, hops or settling, so how fast its form arises is unknown, and charge 0 wasn't started from it. A hop moves an O or H by over 1.5 Å to another site, or changes what an H is bonded to. It keeps any trapped electrons at every minimum and saddle on its way, and in r²SCAN has a barrier back of at least 0.15 eV. Its barrier is r²SCAN's highest saddle over the start, with no zero-point energy or correction for images. Where it has several, those within 0.1 eV of that one were tested too, and some lower ones, as where its prefactor is large. Its rate adds the waiting time over any of them that lengthens the wait by a quarter or more in some method. An untested one may still be the slowest. A rate is along that one way, and counts no time in any minimum but the start. A hop's end may fall further. A single hop may be undone, so these aren't the activation energies of diffusion. Climbing-image nudged elastic bands (NEBs) ran towards the likeliest neighbouring minima. A saddle was sought at each hump, and any that converged was relaxed down both sides, until saddles, or NEBs with no hump, joined the two ends, or a few rounds had run. The lowest hops found are given, with each sort of end in turn. Rates are from harmonic transition-state theory with quantum modes and no thermal expansion, times Skodje and Truhlar's tunnelling factor for a parabolic barrier. A prefactor is one saddle's rate divided by exp(−barrier/kT), so it includes the zero-point energy, which the barrier leaves out. Every method's rate has r²SCAN's prefactor, in which any other mode within 15 cm⁻¹ of zero counts as 15. The modes are the whole cell's, at the lower cutoff. Structures and charges are r²SCAN's. In, Ga and Zn count as bonded to O within 2.65, 2.35 and 2.5 Å, and to H within 2.45, 2.2 and 2.25. A bond to O is broken or made if it passes that by 0.15 Å on both sides. Coordinates are in Å from the O, the vacant site, the H or the middle of two H.", "film's_making": "The film is modelled by 6 cubic, periodic and stoichiometric cells of 156 atoms, with no surface and no hydrogen of their own. A learned potential cooled each from a melt, at 10 K/ps from 1,900 to 700 K, at no pressure. 2 more of this film's cells were dropped for beginning to crystallise. r²SCAN relaxed the cells to zero pressure, though a cube keeps a shear stress of about 1 GPa, and aged them: it put a vacancy (neutral, and +2) or a proton at each O, or a hydride beside each metal atom, relaxed, undid that and relaxed again, and kept any form that was over 0.04 eV lower with no O–O or metal–metal bond. A wider search can still find lower ones. A sputtered or ALD film isn't made so, and its structure may differ.", "known_errors": "At 34 sites r²SCAN's search was repeated with twice the effort and another seed. Of their 50 lowest barriers, 37 stayed within 0.05 eV. The rest moved by a median of 24%, and three several-fold, mostly as the defect began in another form. At the full cutoff and with opposite finite differences, 12 hops' r²SCAN prefactors moved by 0.08 of a decade (root mean square; 20%), but the harmonic approximation itself wasn't tested. Converged again in cells eight times as large, in r²SCAN at the lower cutoff, 61 barriers moved by 0.10 eV (root mean square; 12% of their mean), and most where the defect rearranges the film widely. Nine more had saddles whose filled level lay over r²SCAN's conduction edge or within 0.3 eV of it, and at least four of those ionised. Even with their electrons kept at the defect, the nine fell by 25% on average (17% in HSE06 at those structures), and two by over 75%. At the same structures, 31 r²SCAN barriers differed in VASP by 0.05 eV (root mean square; 6%). Against the RPA at the same structures, 36 barriers of defects with H were on average 12% lower in r²SCAN, and 7 to 8% in HSE06 and DD-PBE0, while HISS's scattered by 12%. For 24 of bare vacancies, the root mean square difference was 5% in HSE06 and DD-PBE0, 10% in r²SCAN and 14% in HISS. ", "lab_check": "We found no measurement of single hops in a film, or of H⁻'s, so only H⁺'s long-range diffusion was tested. For H⁺ in crystalline In₂O₃, HSE06's diffusivity at 450 °C was 6 times the measured one, within our bar of 30 times, but its activation energy was 44% (0.21 eV) too high, which misses our bar of 25%. In amorphous InGaZnO₄, HSE06's diffusivity (a geometric mean of eight cells) was off from four measured ones by a factor of 12 (from the logarithms' root mean square), within the bar of 30, being about 12 times too low at 100 °C and 19 times too high at 400. Its activation energy was 54% (0.44 eV) over the slope through those four, which misses the bar of 25%, and the other methods' were 46 to 68% over. The search was widened after the first comparison, in which HSE06 had a factor of 14 and 61%. The four are from one study, by way of a later paper's figure, of films rich in H whose ratio we took to be 1:1:1, and don't lie on one line: deuterium's slope up to 200 °C is 0.89 eV, and H's from 300 °C is 1.29. In crystalline ZnO, where we set no bar as measured slopes disagree, HSE06's diffusivity at 300 °C was about 85 times two measured ones, which traps may lower. Models of films' anneals and transistors' drift that were built on like calculations have missed their tests against measurements.", "cell": {"atoms": "In12 Ga12 Zn48 O84", "side_Å": 12.46, "film's_density_g/cm³": 5.7}, "site": "cell 3, site 113, an O that was chosen at random, apart from its cell's others", "charges": [{"charge": "+1", "start": {"hydrogen_is": "a hydroxyl", "hydrogen": [{"nearest_O_Å": 0.991, "next_O_Å": 1.81, "between_those_O_Å": 2.77, "nearest_O's_metals": "Zn at 2.04 Å (5 O), Zn at 2.05 Å (4 O), In at 2.14 Å (5 O)", "Bader_charge_e": 0.62}]}, "search": "30 relaxations at neighbouring places, 104 NEBs and 119 saddles", "hops": [{"hop": "the proton moves to another O", "saddles_on_the_way": 2, "H_moves_Å": [2.83], "film's_change": {"furthest_move": "O by 0.62 Å", "move_over_0.5_Å": "2 O", "bonds_broken": "1 Zn–O", "bonds_made": "1 Zn–O"}, "saddle": {"its_unstable_mode_moves_most": "H", "hydrogen": [{"nearest_O_Å": 1.204, "next_O_Å": 1.27, "between_those_O_Å": 2.42, "nearest_O's_metals": "Zn at 2.01 Å (4 O), In at 2.15 Å (6 O), In at 2.15 Å (6 O)", "Bader_charge_e": 0.6}], "atoms_within_3.5_Å_of_the_moving_H_xyz": "H 0.00 0.00 0.00; O -0.73 -0.30 0.91; O 1.06 -0.06 -0.70; In 0.96 -1.63 1.01; Zn -1.00 1.66 1.24; In 0.09 -1.14 -2.31; O 0.89 2.15 1.40; O 0.40 -2.66 -0.83; O -1.16 2.56 -0.48; O -1.71 -0.20 -2.39; Zn 0.86 2.83 -0.53; Zn -1.73 1.65 -2.02; In -2.61 -1.05 1.61; Zn 2.36 1.11 2.17; In 3.13 0.47 -1.28; O 2.16 -0.75 2.61", "imaginary_wavenumber_cm⁻¹": 1156}, "end": {"hydrogen_is": "a hydroxyl", "hydrogen": [{"nearest_O_Å": 0.973, "next_O_Å": 2.03, "between_those_O_Å": 2.94, "nearest_O's_metals": "In at 2.21 Å (6 O), In at 2.31 Å (5 O), In at 2.31 Å (6 O)", "Bader_charge_e": 0.57}]}, "end_over_the_start_eV": {"r²SCAN": 0.38, "HSE06": 0.37, "DD-PBE0": 0.36, "HISS": 0.27, "HSE06, relaxed": 0.37}, "barrier_eV": {"r²SCAN": 1.14, "HSE06": 1.18, "DD-PBE0": 1.19, "HISS": 1.22, "HSE06, relaxed": 1.17}, "barrier's_range_across_methods": {"eV": 0.08, "percent_of_their_mean": 7}, "zero-point_change_eV": -0.13, "rates": {"100 °C": {"prefactor_THz": 1100.0, "log10_of_the_rate_per_second": {"r²SCAN": -0.4, "HSE06": -0.8, "DD-PBE0": -1.0, "HISS": -1.5, "HSE06, relaxed": -0.8}, "range_in_decades": 1.1, "H's_rate_over_D's": 6.3}, "250 °C": {"prefactor_THz": 240.0, "log10_of_the_rate_per_second": {"r²SCAN": 3.4, "HSE06": 3.1, "DD-PBE0": 3.0, "HISS": 2.6, "HSE06, relaxed": 3.1}, "range_in_decades": 0.8, "H's_rate_over_D's": 3.3}, "400 °C": {"prefactor_THz": 120.0, "log10_of_the_rate_per_second": {"r²SCAN": 5.5, "HSE06": 5.3, "DD-PBE0": 5.2, "HISS": 4.9, "HSE06, relaxed": 5.3}, "range_in_decades": 0.6, "H's_rate_over_D's": 2.5}}}, {"hop": "the proton moves to another O", "saddles_on_the_way": 2, "H_moves_Å": [3.47], "film's_change": {"furthest_move": "Zn by 1.96 Å", "move_over_0.5_Å": "4 Zn and 2 O", "bonds_broken": "1 In–O and 7 Zn–O", "bonds_made": "9 Zn–O"}, "saddle": {"its_unstable_mode_moves_most": "H", "hydrogen": [{"nearest_O_Å": 1.217, "next_O_Å": 1.28, "between_those_O_Å": 2.49, "nearest_O's_metals": "Zn at 1.97 Å (5 O), Zn at 2.01 Å (4 O), In at 2.14 Å (5 O)", "Bader_charge_e": 0.6}], "atoms_within_3.5_Å_of_the_moving_H_xyz": "H 0.00 0.00 0.00; O 0.46 1.13 0.07; O -0.55 -1.15 -0.12; Zn -1.37 1.80 -0.27; Zn -1.15 -0.92 1.76; In 2.47 0.50 -0.32; O 1.57 -0.43 -2.01; O -1.39 0.96 2.01; Zn -2.31 -0.87 -0.99; Zn 1.04 -2.12 -1.27; O -1.81 0.77 -1.97; Zn -0.09 0.46 -2.77; Zn 1.13 2.17 1.64; O 2.57 -0.92 1.26; Zn 1.56 -2.52 1.78", "imaginary_wavenumber_cm⁻¹": 1043}, "end": {"hydrogen_is": "a hydroxyl", "hydrogen": [{"nearest_O_Å": 0.984, "next_O_Å": 1.95, "between_those_O_Å": 2.93, "nearest_O's_metals": "Zn at 2.02 Å (4 O), Zn at 2.02 Å (4 O), Zn at 2.48 Å (5 O)", "Bader_charge_e": 0.58}]}, "end_over_the_start_eV": {"r²SCAN": 0.7, "HSE06": 0.59, "DD-PBE0": 0.58, "HISS": 0.52, "HSE06, relaxed": 0.58}, "barrier_eV": {"r²SCAN": 1.3, "HSE06": 1.27, "DD-PBE0": 1.28, "HISS": 1.34, "HSE06, relaxed": 1.26}, "barrier's_range_across_methods": {"eV": 0.07, "percent_of_their_mean": 6}, "zero-point_change_eV": -0.12, "rates": {"100 °C": {"prefactor_THz": 380.0, "log10_of_the_rate_per_second": {"r²SCAN": -2.9, "HSE06": -2.5, "DD-PBE0": -2.6, "HISS": -3.5, "HSE06, relaxed": -2.5}, "range_in_decades": 1.0, "H's_rate_over_D's": 5.4}, "250 °C": {"prefactor_THz": 98.0, "log10_of_the_rate_per_second": {"r²SCAN": 1.5, "HSE06": 1.8, "DD-PBE0": 1.7, "HISS": 1.1, "HSE06, relaxed": 1.8}, "range_in_decades": 0.7, "H's_rate_over_D's": 3.1}, "400 °C": {"prefactor_THz": 51.0, "log10_of_the_rate_per_second": {"r²SCAN": 4.0, "HSE06": 4.2, "DD-PBE0": 4.2, "HISS": 3.7, "HSE06, relaxed": 4.3}, "range_in_decades": 0.6, "H's_rate_over_D's": 2.4}}}, {"hop": "the proton moves to another O", "saddles_on_the_way": 4, "H_moves_Å": [2.04], "film's_change": {"furthest_move": "Zn by 1.94 Å", "move_over_0.5_Å": "3 Zn and 2 O", "bonds_broken": "1 In–O and 5 Zn–O", "bonds_made": "7 Zn–O"}, "saddle": {"its_unstable_mode_moves_most": "H", "hydrogen": [{"nearest_O_Å": 1.223, "next_O_Å": 1.26, "between_those_O_Å": 2.41, "nearest_O's_metals": "Zn at 1.93 Å (4 O), In at 2.07 Å (5 O), In at 2.12 Å (6 O)", "Bader_charge_e": 0.6}], "atoms_within_3.5_Å_of_the_moving_H_xyz": "H 0.00 0.00 0.00; O -0.18 0.84 0.87; O 0.73 -0.74 -0.71; In 1.85 0.28 1.06; Zn 0.09 2.49 -0.11; O -1.38 -1.85 0.97; In 0.85 0.71 -2.31; Zn 0.10 -2.56 -0.24; O 1.96 1.68 -0.64; O -0.81 1.87 -1.82; In -2.05 0.98 1.74; Zn -2.64 -1.22 -0.54; O -2.90 0.66 -0.26; O 1.35 -0.98 2.75; Zn -0.19 -2.13 2.56", "imaginary_wavenumber_cm⁻¹": 1122}, "end": {"hydrogen_is": "a hydroxyl", "hydrogen": [{"nearest_O_Å": 0.976, "next_O_Å": 2.27, "between_those_O_Å": 2.79, "nearest_O's_metals": "Zn at 2.06 Å (4 O), In at 2.25 Å (5 O), In at 2.37 Å (6 O)", "Bader_charge_e": 0.57}]}, "end_over_the_start_eV": {"r²SCAN": 0.96, "HSE06": 0.9, "DD-PBE0": 0.89, "HISS": 0.85, "HSE06, relaxed": 0.89}, "barrier_eV": {"r²SCAN": 1.33, "HSE06": 1.28, "DD-PBE0": 1.28, "HISS": 1.32, "HSE06, relaxed": 1.27}, "barrier's_range_across_methods": {"eV": 0.06, "percent_of_their_mean": 4}, "zero-point_change_eV": -0.11, "rates": {"100 °C": {"prefactor_THz": 440.0, "log10_of_the_rate_per_second": {"r²SCAN": -3.3, "HSE06": -2.6, "DD-PBE0": -2.6, "HISS": -3.2, "HSE06, relaxed": -2.5}, "range_in_decades": 0.7, "H's_rate_over_D's": 5.4}, "250 °C": {"prefactor_THz": 110.0, "log10_of_the_rate_per_second": {"r²SCAN": 1.3, "HSE06": 1.7, "DD-PBE0": 1.7, "HISS": 1.3, "HSE06, relaxed": 1.8}, "range_in_decades": 0.5, "H's_rate_over_D's": 3.1}, "400 °C": {"prefactor_THz": 61.0, "log10_of_the_rate_per_second": {"r²SCAN": 3.9, "HSE06": 4.2, "DD-PBE0": 4.2, "HISS": 3.9, "HSE06, relaxed": 4.3}, "range_in_decades": 0.4, "H's_rate_over_D's": 2.4}}}]}, {"charge": "−1", "start": {"hydrogen_is": "H on metal", "hydrogen": [{"nearest_O_Å": 2.611, "its_metals": "Ga at 1.56 Å (3 O)", "Bader_charge_e": -0.39}]}, "search": "22 relaxations at neighbouring places, 16 NEBs and 22 saddles", "ionising": "It can give electrons to the conduction band, as it becomes a hydroxyl. In r²SCAN the lowest such way found has its top 0.97 eV over the start. That is only an upper bound, and has no rate, since the band lies well over its true edge at this k-point.", "hops": [{"hop": "H moves among the metals", "saddles_on_the_way": 3, "H_moves_Å": [3.1], "film's_change": {"furthest_move": "O by 1.19 Å", "move_over_0.5_Å": "2 O and 1 Ga", "bonds_broken": "1 Zn–O", "bonds_made": "1 Ga–O and 2 Zn–O"}, "saddle": {"its_unstable_mode_moves_most": "H", "hydrogen": [{"nearest_O_Å": 2.657, "its_metals": "Zn at 1.60 Å (3 O)", "Bader_charge_e": -0.42}], "atoms_within_3.5_Å_of_the_moving_H_xyz": "H 0.00 0.00 0.00; Zn -1.55 0.06 0.37; O -2.12 -0.89 -1.34; O -1.12 0.96 2.22; O 1.30 2.49 0.04; Zn 0.68 2.20 -1.67; Ga -0.98 -0.43 -2.73; O 2.97 -0.20 -0.67; In 0.33 2.44 1.87; Zn 2.78 1.34 0.57; O 0.71 -1.09 -2.92; O -0.71 1.38 -2.80; O 1.94 1.18 2.40; Zn 2.55 -2.12 -0.04", "imaginary_wavenumber_cm⁻¹": 98}, "end": {"hydrogen_is": "H on metal", "hydrogen": [{"nearest_O_Å": 2.519, "its_metals": "Zn at 1.68 Å (4 O), Zn at 1.78 Å (4 O)", "Bader_charge_e": -0.46}]}, "end_over_the_start_eV": {"r²SCAN": 0.27, "HSE06": 0.26, "DD-PBE0": 0.27, "HISS": 0.35, "HSE06, relaxed": 0.27}, "barrier_eV": {"r²SCAN": 0.45, "HSE06": 0.46, "DD-PBE0": 0.47, "HISS": 0.54, "HSE06, relaxed": 0.47}, "barrier's_range_across_methods": {"eV": 0.09, "percent_of_their_mean": 18}, "zero-point_change_eV": -0.02, "rates": {"100 °C": {"prefactor_THz": 5.6, "log10_of_the_rate_per_second": {"r²SCAN": 6.7, "HSE06": 6.5, "DD-PBE0": 6.4, "HISS": 5.5, "HSE06, relaxed": 6.4}, "range_in_decades": 1.2, "H's_rate_over_D's": 1.4}, "250 °C": {"prefactor_THz": 4.9, "log10_of_the_rate_per_second": {"r²SCAN": 8.4, "HSE06": 8.3, "DD-PBE0": 8.2, "HISS": 7.5, "HSE06, relaxed": 8.2}, "range_in_decades": 0.8, "H's_rate_over_D's": 1.2}, "400 °C": {"prefactor_THz": 4.6, "log10_of_the_rate_per_second": {"r²SCAN": 9.3, "HSE06": 9.2, "DD-PBE0": 9.2, "HISS": 8.6, "HSE06, relaxed": 9.2}, "range_in_decades": 0.7, "H's_rate_over_D's": 1.2}}}, {"hop": "H moves among the metals", "saddles_on_the_way": 2, "H_moves_Å": [1.86], "film's_change": {"furthest_move": "Ga by 0.93 Å", "move_over_0.5_Å": "1 Ga, 3 O and 1 Zn", "bonds_broken": "3 Zn–O", "bonds_made": "1 Ga–O and 4 Zn–O"}, "saddle": {"its_unstable_mode_moves_most": "H", "hydrogen": [{"nearest_O_Å": 2.447, "its_metals": "Zn at 1.62 Å (3 O)", "Bader_charge_e": -0.43}], "atoms_within_3.5_Å_of_the_moving_H_xyz": "H 0.00 0.00 0.00; Zn 1.24 -0.26 1.01; Ga -1.54 0.25 1.57; O -1.71 1.71 0.35; O -0.13 -0.21 2.61; O 1.89 -1.93 0.27; Zn -2.19 1.21 -1.47; O 0.18 2.39 -1.70; Zn 2.06 1.91 -1.14; Zn 2.08 -1.49 -1.70; O 1.57 2.56 0.70; In -0.26 3.24 0.17; O -2.88 -0.97 1.26; O 2.45 0.44 -2.38; O -1.81 -2.66 -1.24; O 2.53 0.41 2.36", "imaginary_wavenumber_cm⁻¹": 152}, "end": {"hydrogen_is": "H on metal", "hydrogen": [{"nearest_O_Å": 2.534, "its_metals": "Zn at 1.60 Å (3 O), Zn at 1.84 Å (4 O)", "Bader_charge_e": -0.42}]}, "end_over_the_start_eV": {"r²SCAN": 0.24, "HSE06": 0.23, "DD-PBE0": 0.24, "HISS": 0.3, "HSE06, relaxed": 0.23}, "barrier_eV": {"r²SCAN": 0.51, "HSE06": 0.52, "DD-PBE0": 0.53, "HISS": 0.6, "HSE06, relaxed": 0.52}, "barrier's_range_across_methods": {"eV": 0.1, "percent_of_their_mean": 18}, "zero-point_change_eV": -0.02, "rates": {"100 °C": {"prefactor_THz": 25.0, "log10_of_the_rate_per_second": {"r²SCAN": 6.6, "HSE06": 6.4, "DD-PBE0": 6.3, "HISS": 5.2, "HSE06, relaxed": 6.4}, "range_in_decades": 1.3, "H's_rate_over_D's": 1.4}, "250 °C": {"prefactor_THz": 21.0, "log10_of_the_rate_per_second": {"r²SCAN": 8.5, "HSE06": 8.3, "DD-PBE0": 8.2, "HISS": 7.5, "HSE06, relaxed": 8.3}, "range_in_decades": 1.0, "H's_rate_over_D's": 1.3}, "400 °C": {"prefactor_THz": 20.0, "log10_of_the_rate_per_second": {"r²SCAN": 9.5, "HSE06": 9.4, "DD-PBE0": 9.3, "HISS": 8.8, "HSE06, relaxed": 9.4}, "range_in_decades": 0.7, "H's_rate_over_D's": 1.2}}}]}], "note_on_the_runs": "A run of rough relaxations has up to four, with the time of all and the steps of the longest.", "run_times": ["rough r²SCAN relaxations of a search, in our DFT code, 17 runs (157 atoms): 70 to 505 s each on 8 vCPUs (AMD EPYC, Intel Xeon).", "rough r²SCAN bands, with their saddles and descents, in our DFT code, 120 runs (157 atoms): 133 to 2,468 s each on 8 vCPUs (AMD EPYC, Intel Xeon).", "r²SCAN saddle search and single point, in our DFT code, 6 runs (157 atoms): 166 to 249 s each on 8 vCPUs (AMD EPYC).", "single points in HSE06, DD-PBE0, HISS, with the search for lower states, in our DFT code, 10 runs (157 atoms): 34 to 51 s each on one H200.", "HSE06 saddle search and single point, in our DFT code, 5 runs (157 atoms): 23 to 32 s each on one H200.", "r²SCAN relaxation and single point, in our DFT code, 5 runs (157 atoms): 150 to 238 s each on 8 vCPUs (AMD EPYC).", "HSE06 relaxation and single point, in our DFT code, 5 runs (157 atoms): 19 to 26 s each on one H200.", "the whole cell's rough r²SCAN force constants, by finite differences, in our DFT code, 7 runs (157 atoms): 140 to 162 s each on one H200."]}